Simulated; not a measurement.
{"formula": "C7H6N2S2", "space_group": "P2_1/c", "property": "spin–orbit splittings at the band edges", "method": {"name": "r²SCAN with spin–orbit coupling", "program": "dft", "known_error": "In our tests on 11 semiconductors with no atom heavier than tellurium, r²SCAN's split-off energies were typically 5% under the measured ones (in Carrier and Wei, arXiv:cond-mat/0403409), while its gaps are usually too narrow, and its spin splittings have had only one test against measurement (Sakano et al., arXiv:1205.3005)."}, "notes": ["The bands, and so the gap, were made self-consistent with spin–orbit coupling, with no atom moved.", "The crystal has an inversion, which with time reversal keeps every level twofold, so no band's spins are split.", "Coordinates of k are in the reciprocal axes of the conventional cell.", "The remaining notes are on the crystal's structure and ground state.", "In a crystal of molecules, the gap in r²SCAN+rVV10 was typically 35 to 45% narrower than by G₀W₀ in our tests."], "structure": {"cell": {"a": 5.206, "b": 13.166, "c": 11.569, "beta": 111.74}, "sites": [["C", "4e", -0.0093, 0.0726, 0.2514], ["C", "4e", 0.0374, 0.5726, 0.6388], ["C", "4e", 0.125, 0.507, 0.3484], ["C", "4e", 0.1542, 0.7178, 0.5531], ["C", "4e", 0.2623, 0.0598, 0.3353], ["C", "4e", 0.3093, 0.5859, 0.7227], ["C", "4e", 0.4258, 0.5192, 0.8214], ["H", "4e", 0.1329, 0.6347, 0.2358], ["H", "4e", 0.2662, 0.146, 0.1305], ["H", "4e", 0.3351, 0.5171, 0.4133], ["H", "4e", 0.3496, 0.1114, 0.413], ["H", "4e", 0.4048, 0.2086, 0.0458], ["H", "4e", 0.3633, 0.029, 0.6138], ["N", "4e", 0.041, 0.147, 0.9527], ["N", "4e", 0.3002, 0.1436, 0.049], ["S", "4e", 0.1199, 0.689, 0.9522], ["S", "4e", 0.454, 0.6934, 0.6829]], "relaxed_in": "r²SCAN+rVV10", "starting_structure": "a measured one from the Crystallography Open Database"}, "values": {"r²SCAN_gap_without_the_coupling_eV": 2.87, "r²SCAN_gap_with_the_coupling_eV": 2.87, "valence_top_at": "Γ", "conduction_bottom_at": "zone-boundary point k = (0.5, 0, 0)", "valence_spin_splitting_meV": 0, "valence_spin_splitting_coefficient_α_eV_Å": 0, "conduction_spin_splitting_meV": 0, "conduction_spin_splitting_coefficient_α_eV_Å": 0}, "ground_state": {"method": "r²SCAN+rVV10", "program": "dft", "energy_above_hull_meV_per_atom": 236, "magnetic_order": "none"}, "notes_on_the_results": {"notes": ["Without the coupling, neither edge is a threefold level that lies clear of the other bands, so no split-off energy is given.", "The remaining notes are on the crystal's structure and ground state.", "Its volume ends 6% smaller than in the measured structure from which it began. The calculation leaves out thermal and zero-point expansion."]}, "run_times": {"this_property": ["r²SCAN single point, 2 runs (68 atoms): 15 s (20 k-points) and 26 s (63 k-points) on 16 vCPUs (Intel Xeon).", "r²SCAN single point with band energies, 3 runs (68 atoms, 20 k-points): from 21 s (bands at 46 k-points) to 24 s (bands at 10 k-points) on 16 vCPUs (Intel Xeon), summing to 68 s.", "r²SCAN+SOC single point with band energies (68 atoms, 20 k-points, with a search for the band edges over many further k-points): 51 s on 16 vCPUs (Intel Xeon).", "Together these used 43 vCPU-minutes."]}}